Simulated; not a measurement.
{"formula": "Fe2Pd", "space_group": "Fd-3m", "property": "magnetocrystalline anisotropy and orbital moments", "method": {"name": "r²SCAN with spin–orbit coupling, by second variation with a local stand-in for r²SCAN's exchange–correlation kernel in the spins' response", "program": "dft", "known_error": "We haven't tested its orbital moments against measurements."}, "notes": ["Orbital moments are means over a site's atoms, within atomic spheres, in second variation, and positive where parallel to the atom's spin.", "The finest k-mesh has 512 points, with 55 empty bands and a smearing of 0.1 eV.", "The remaining notes are on the crystal's structure and ground state.", "r²SCAN puts the magnetic metals Cr, Fe and Co too low in energy beside many of their compounds, so one that has been made can seem unstable, most of all where that element is among its competing phases.", "r²SCAN can give a metal moments that are too large, or that the real one lacks, and can choose the wrong order."], "values": {"anisotropy_constant_MJ_per_m3": null, "spin_magnetisation_T": 1.76, "orbital_moments_μB": {"spins along a": {"Fe": 0.037, "Pd": 0.03}}}, "structure": {"origin_choice": 2, "cell": {"a": 6.792}, "sites": [["Fe", "16c", 0, 0, 0], ["Pd", "8b", 0.375, 0.375, 0.375]], "relaxed_in": "r²SCAN", "starting_structure": "a calculated one from the Open Quantum Materials Database"}, "ground_state": {"method": "r²SCAN", "program": "dft", "energy_above_hull_meV_per_atom": 73, "magnetic_order": "ferromagnetic"}, "notes_on_the_results": {"notes": ["Spin–orbit coupling is added to the collinear state by second variation. In r²SCAN the spin moments within atomic spheres are Fe 2.89, Pd 0.34 μB.", "The crystal and its order are cubic, so to second order in the coupling no direction is favoured. The fourth-order constant that is left isn't calculated. In a metal it is usually some hundredths of a MJ/m³, but can be much more where an atom has a large orbital moment."]}, "run_times": {"this_property": ["r²SCAN single point with force-theorem magnetic anisotropy (6 atoms, 8×8×8 k-mesh, spin-polarised): 28 s on 4 vCPUs (AMD EPYC)."]}}